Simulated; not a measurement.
{"title": "H₂O(g) → OH* + H*, at two bonded surface atoms (bare In and bare As) on InAs(110)", "sort": "dissociative adsorption", "process": "epitaxy on InAs from the vapour, or its doping, pretreatment or contamination", "equation": "H₂O(g) → OH* + H*", "surface": "InAs(110): unreconstructed, and the face of cleavage rather than the usual one of growth. It is clean. The site is two bonded surface atoms (In and As), which are bare. In the equation, * marks a group on the surface.", "molecules": ["water"], "series": [{"series": "dissociative adsorption, as the reaction changes (crystal: InAs; face: (110); cover of the other sites: none; at two bonded surface atoms (bare In and bare As))", "what_changes": "the reaction", "here": "H₂O(g) → OH* + H*"}, {"series": "dissociative adsorption, as the crystal changes (reaction: H₂O(g) → OH* + H*; face: (110); cover of the other sites: none; site: two bonded surface atoms)", "what_changes": "the crystal", "here": "InAs, at two bonded surface atoms (bare In and bare As)"}, {"series": "dissociative adsorption, as the face changes (reaction: H₂O(g) → OH* + H*; crystal: InAs; cover of the other sites: none)", "what_changes": "the face", "here": "(110), at two bonded surface atoms (bare In and bare As)"}], "method": {"slab": "The slab has 5 atomic layers, and was built at the bulk's r²SCAN+rVV10 lattice constants. Its lowest layer is held, as is the underside's ending of H. The top's reconstruction and cover were chosen, and weren't tested against others. For this record DFT relaxed all but the 24 held atoms of the slab's 72 (In₃₀As₃₀H₁₂), in a periodic cell of 12.90 by 12.17 Å at 90° (1.57 nm²) that is 25 Å high.", "dft": "Plane-wave PAW DFT in our DFT code, with a cutoff of 540 eV (around which the plane waves fade out), a 2×2 mesh of k-points shifted from Γ by 0.5 and 0.5 of a step, Gaussian smearing of 0.02 eV and a dipole correction. Each gas is one molecule in a box, at the same cutoff. Structures were converged on r²SCAN+rVV10's own forces, to 0.03 eV/Å unless a doubt says otherwise, by our optimiser, in which a learned potential only chooses the next point. Each energy is then a single point with a search for lower electronic states, magnetic ones included. The values in HSE06-D3(BJ), rev-vdW-DF2, RPBE and ωB97M-V are such single points on r²SCAN+rVV10's structures, and not those methods' own minima or saddles. RPBE has no dispersion term, so can put a state that dispersion binds, as it does a large adsorbed molecule, far too high.", "search": "Paths were searched with the potential PET-MAD (PET-MAD-S 1.6, learned from r²SCAN without spin), with D3(BJ) added. From 2 choices of reacting atoms it relaxed 102 poses with the bonds half made, tried to climb from 16 of them to saddles, and drove the bonds from 10 other starts, and found 13 paths, repeats included. The choices were of these sorts: OH goes to the In atom and H to the As atom; OH goes to the As atom and H to the In atom. 2 of the lowest paths were then tried in DFT. The record gives one that runs downhill from the gas if there is one, and otherwise the lowest, preferring those without side reactions. Each saddle has a negative curvature in DFT, and was followed down on both sides. A lower path, or another reaction altogether, may exist. Any barrier between the gas and the path's start wasn't searched for in DFT.", "zero_point_terms": "They are harmonic, from the vibrations of 9 atoms at and around the reacting bonds, with all the others held. Each is for r²SCAN+rVV10's own states, and needn't suit a method whose value is between others.", "warnings": "The optimiser's points go through the program's interface for dynamics, which can warn of a trajectory's energy whenever the search jumps to an unrelated structure. A real change of electronic state at a given structure shows against its single point, and is then listed as a doubt."}, "known_errors": ["This sort of step missed our check against measurements. Against 3 measured activation energies of hydrides' and HCl's sticking on Si(001) and Ge(001), with zero-point terms added and the lowest of our mechanisms for each, r²SCAN+rVV10 was off by 0.33 eV on average (98% of their mean size), and too low in each. On the same structures the error was 0.26 eV (77%) in HSE06-D3(BJ), 0.21 eV (62%) in rev-vdW-DF2, 0.19 eV (57%) in RPBE. An apparent activation energy of sticking is only a rough measure of the saddle's energy from the gas.", "In 94 random steps of this kind, a second search with two to four times the tries found a path more than 0.1 eV lower, or one with no barrier, in 6, where barriers averaged 1.0 eV. Six slower ones hadn't ended, and neither search can find a mechanism that wasn't among its routes.", "On our structures, mostly of non-metals, VASP's single points repeated 133 of r²SCAN+rVV10's barriers to 0.008 eV on average (1% of their mean size), and 159 reaction energies to 0.012 eV (1%). A finer k-mesh moved such values by under 0.01 eV on average (under 1%), and by 0.17 eV at most.", "Energies are electronic ones, extrapolated to no smearing, with no zero-point, thermal or entropy terms and no spin–orbit coupling. They hold for this slab and coverage, and the slab's size wasn't varied for this case."], "reacting_bonds": {"site_and_mechanism": "OH goes to the In atom and H to the As atom", "bonds_to_form": ["O73–In8", "H74–As4"], "bonds_to_break": ["O73–H74"]}, "outcome": "One saddle was found on the path.", "values": [{"quantity": "barrier", "definition": "The energy of the saddle less that of the adsorbed complex. The path itself starts 0.10 eV above the latter, and no barrier between those two was calculated.", "eV": {"r²SCAN+rVV10": 1.59, "HSE06-D3(BJ)": 1.7, "rev-vdW-DF2": 1.48, "RPBE": 1.48, "ωB97M-V": 1.75}, "agreement": "The slab's 4 methods with dispersion span 0.27 eV, or 17% of r²SCAN+rVV10's value.", "zero_point_term_to_add_eV": {"r²SCAN+rVV10": -0.18}}, {"quantity": "saddle's energy from the gas", "definition": "The energy of the saddle less that of the reactants apart. It's negative where the saddle lies below the gas's level.", "eV": {"r²SCAN+rVV10": 0.71, "HSE06-D3(BJ)": 0.88, "rev-vdW-DF2": 0.76, "RPBE": 1.08, "ωB97M-V": 0.91}, "agreement": "The slab's 4 methods with dispersion agree on the sign, and span 0.20 eV, or 28% of r²SCAN+rVV10's value. RPBE, without dispersion, has the same sign as r²SCAN+rVV10.", "zero_point_term_to_add_eV": {"r²SCAN+rVV10": -0.09}}, {"quantity": "reverse barrier", "definition": "The energy of the saddle less that of the path's end.", "eV": {"r²SCAN+rVV10": 0.51, "HSE06-D3(BJ)": 0.58, "rev-vdW-DF2": 0.46, "RPBE": 0.42, "ωB97M-V": 0.67}, "agreement": "The slab's 4 methods with dispersion span 0.21 eV, or 41% of r²SCAN+rVV10's value.", "zero_point_term_to_add_eV": {"r²SCAN+rVV10": -0.06}}, {"quantity": "adsorption energy", "definition": "The energy of the adsorbed complex less that of the reactants apart. It's negative where the gas binds, before it reacts. Only places near the reacting sites were searched.", "eV": {"r²SCAN+rVV10": -0.88, "HSE06-D3(BJ)": -0.82, "rev-vdW-DF2": -0.73, "RPBE": -0.4, "ωB97M-V": -0.84}, "agreement": "The slab's 4 methods with dispersion agree on the sign, and span 0.15 eV, or 17% of r²SCAN+rVV10's value. RPBE, without dispersion, has the same sign as r²SCAN+rVV10.", "zero_point_term_to_add_eV": {"r²SCAN+rVV10": 0.09}}, {"quantity": "reaction energy", "definition": "The energy of the path's end less that of the reactants apart. It's negative where the step releases energy. The product is the minimum in which this path ends, and may not be the lowest.", "eV": {"r²SCAN+rVV10": 0.19, "HSE06-D3(BJ)": 0.3, "rev-vdW-DF2": 0.3, "RPBE": 0.65, "ωB97M-V": 0.24}, "agreement": "The slab's 4 methods with dispersion agree on the sign, and span 0.11 eV, or 58% of r²SCAN+rVV10's value. RPBE, without dispersion, has the same sign as r²SCAN+rVV10.", "zero_point_term_to_add_eV": {"r²SCAN+rVV10": -0.04}}, {"quantity": "reaction energy to the lowest product found", "definition": "The same equation's energy, to the lowest product of a separate search over sites and conformers, which a learned potential proposed and DFT relaxed. No path to that product was calculated. This case's series take this value. Its route or site, before it relaxed: OH goes to the In atom and H to the As atom. In it As4 is bonded to H74, In7, In16 and In8; In8 is bonded to O73, As5, As20 and As4; O73 is bonded to H75 and In8; H74 is bonded to As4.", "eV": {"r²SCAN+rVV10": -0.15, "HSE06-D3(BJ)": -0.05, "rev-vdW-DF2": -0.02, "RPBE": 0.27, "ωB97M-V": -0.13}, "agreement": "The slab's 4 methods with dispersion agree on the sign, and span 0.13 eV, or 87% of r²SCAN+rVV10's value. RPBE, without dispersion, has the opposite sign to r²SCAN+rVV10."}], "rate_constants": {"about": "log₁₀ of rates in s⁻¹ over one saddle at one site, by harmonic transition-state theory. Each takes its method's energies, and r²SCAN+rVV10's quantum vibrations of the atoms that the zero-point terms cover, with those under 50 cm⁻¹ raised to that. The spread is that of the methods with dispersion. It isn't the whole error, since tunnelling, other paths, anharmonic motion and the other atoms' entropy are left out. None is given where a barrier is too low for the theory, or from a molecule that the method binds by under 3kT. They haven't been checked against measurements, and aren't rates of growth or etching.", "tables": [{"of": "From the gas over the saddle. It's for a free site and an ideal gas at 1 Torr, and holds while adsorbed molecules mostly desorb again. None is given where they would mostly fill the site.", "rates": [{"celsius": 400, "log10_per_second": {"r²SCAN+rVV10": -1.9, "HSE06-D3(BJ)": -3.2, "rev-vdW-DF2": -2.3, "RPBE": -4.7, "ωB97M-V": -3.4}, "spread_in_decades": 1.5}, {"celsius": 550, "log10_per_second": {"r²SCAN+rVV10": -1.0, "HSE06-D3(BJ)": -2.1, "rev-vdW-DF2": -1.3, "RPBE": -3.3, "ωB97M-V": -2.2}, "spread_in_decades": 1.2}, {"celsius": 700, "log10_per_second": {"r²SCAN+rVV10": -0.3, "HSE06-D3(BJ)": -1.2, "rev-vdW-DF2": -0.6, "RPBE": -2.2, "ωB97M-V": -1.4}, "spread_in_decades": 1.1}]}, {"of": "From the adsorbed complex over the saddle. The molecule can desorb instead, so this doesn't rank gases by how readily they react.", "rates": [{"celsius": 400, "log10_per_second": {"r²SCAN+rVV10": 2.2, "HSE06-D3(BJ)": 1.4, "rev-vdW-DF2": 3.0, "RPBE": 3.0, "ωB97M-V": 1.0}, "spread_in_decades": 2.0}, {"celsius": 550, "log10_per_second": {"r²SCAN+rVV10": 4.2, "HSE06-D3(BJ)": 3.5, "rev-vdW-DF2": 4.8, "RPBE": 4.8, "ωB97M-V": 3.2}, "spread_in_decades": 1.6}, {"celsius": 700, "log10_per_second": {"r²SCAN+rVV10": 5.5, "HSE06-D3(BJ)": 5.0, "rev-vdW-DF2": 6.1, "RPBE": 6.1, "ωB97M-V": 4.7}, "spread_in_decades": 1.4}]}, {"of": "Backwards from the path's end over the saddle.", "rates": [{"celsius": 400, "log10_per_second": {"r²SCAN+rVV10": 8.8, "HSE06-D3(BJ)": 8.3, "rev-vdW-DF2": 9.2, "RPBE": 9.5, "ωB97M-V": 7.7}, "spread_in_decades": 1.5}, {"celsius": 550, "log10_per_second": {"r²SCAN+rVV10": 9.5, "HSE06-D3(BJ)": 9.1, "rev-vdW-DF2": 9.8, "RPBE": 10.0, "ωB97M-V": 8.5}, "spread_in_decades": 1.3}, {"celsius": 700, "log10_per_second": {"r²SCAN+rVV10": 9.9, "HSE06-D3(BJ)": 9.6, "rev-vdW-DF2": 10.2, "RPBE": 10.4, "ωB97M-V": 9.1}, "spread_in_decades": 1.1}]}]}, "states": {"about": "All of these are r²SCAN+rVV10's, unless a key names another method. An atom's number is its place in the cell, and a bonded neighbour is any atom within about 1.3 times the sum of the covalent radii, which at a saddle can be a mere contact. Energies count from the surface before the step, with any arriving gas far away. An imaginary wavenumber is from DFT's curvature along a direction that the optimiser's model gave, so its size is a lower limit. Stiff vibrations are the harmonic ones above 1300 cm⁻¹, of the atoms around the reacting bonds alone. A slab's gap and edges are those of the whole thin slab at its k-points, surface states and underside included, so they aren't the material's own. Those points omit Γ, so they can overstate even the slab's gap, and serve only to compare states. Where a molecule has no bound empty level, its LUMO is a state of its box. The dipole is the whole cell's, and is positive where its positive end is on top.", "in_order": [{"state": "the surface before the step", "is": "a minimum", "bonded_neighbours_Å": {"As4": "In7 2.61, In8 2.61, In16 2.65", "In8": "As20 2.60, As5 2.61, As4 2.61"}, "bader_charges_e": {"As4": -0.68, "In8": 0.74}, "gap_eV": {"r²SCAN+rVV10": 1.79, "HSE06-D3(BJ)": 2.13}, "band_edges_from_the_vacuum_eV": {"r²SCAN+rVV10": {"highest_filled": -5.36, "lowest_empty": -3.57}, "HSE06-D3(BJ)": {"highest_filled": -5.51, "lowest_empty": -3.38}}, "dipole_e_Å": 0.12}, {"state": "the arriving gas", "is": "a molecule of H₂O", "lengths_Å": {"O73–H74": 0.96}, "stiff_vibrations_per_cm": [1642, 3812, 3915], "bonded_neighbours_Å": {"O73": "H74 0.96, H75 0.96", "H74": "O73 0.96"}, "bader_charges_e": {"O73": -1.14, "H74": 0.57}, "homo_lumo_gap_eV": {"r²SCAN+rVV10": 7.22, "HSE06-D3(BJ)": 7.97}}, {"state": "the adsorbed complex", "is": "a minimum off the path, the lowest that was found with the gas whole, which may lie at another site", "energy_eV": -0.88, "lengths_Å": {"O73–H74": 0.97, "O73–In8": 2.38, "H74–In8": 2.88}, "stiff_vibrations_per_cm": [1633, 3565, 3622], "bonded_neighbours_Å": {"In8": "O73 2.38, As20 2.62, As5 2.63, As4 2.63", "O73": "H75 0.97, H74 0.97, In8 2.38", "H74": "O73 0.97"}, "bader_charges_e": {"In8": 0.91, "O73": -1.2, "H74": 0.59, "sum over the atoms from the gas": -0.01}, "gap_eV": {"r²SCAN+rVV10": 1.83, "HSE06-D3(BJ)": 2.17}, "dipole_e_Å": 0.17}, {"state": "the path's start", "is": "a minimum", "energy_eV": -0.78, "lengths_Å": {"O73–In8": 2.38, "H74–As4": 3.48, "O73–H74": 0.96}}, {"state": "the saddle", "is": "a saddle", "energy_eV": 0.71, "lengths_Å": {"O73–In8": 2.08, "H74–As4": 1.65, "O73–H74": 1.55}, "angles_deg": {"H74–O73–In8": 74, "O73–H74–As4": 164}, "imaginary_wavenumber_per_cm": 502, "stiff_vibrations_per_cm": [3719], "bonded_neighbours_Å": {"As4": "H74 1.65, In7 2.60, In16 2.65, In8 3.22", "In8": "O73 2.08, As5 2.57, As20 2.59, As4 3.22", "O73": "H75 0.97, In8 2.08", "H74": "As4 1.65"}, "bader_charges_e": {"As4": -0.52, "In8": 1.05, "O73": -1.17, "H74": 0.06, "sum over the atoms from the gas": -0.55}, "gap_eV": {"r²SCAN+rVV10": 1.85, "HSE06-D3(BJ)": 2.19}, "dipole_e_Å": -0.08, "other_bonds_since_the_reactants": "As4–In8 parted"}, {"state": "the path's end", "is": "a minimum", "energy_eV": 0.19, "lengths_Å": {"O73–In8": 2.01, "H74–As4": 1.52, "O73–H74": 4.05}, "stiff_vibrations_per_cm": [2141, 3784], "bonded_neighbours_Å": {"As4": "H74 1.52, In7 2.63, In16 2.66, In8 2.85", "In8": "O73 2.01, As5 2.60, As20 2.65, As4 2.85", "O73": "H75 0.96, In8 2.01", "H74": "As4 1.52"}, "bader_charges_e": {"As4": -0.34, "In8": 1.13, "O73": -1.19, "H74": -0.26, "sum over the atoms from the gas": -0.9}, "gap_eV": {"r²SCAN+rVV10": 1.82, "HSE06-D3(BJ)": 2.17}, "dipole_e_Å": -0.12}]}, "structures": {"about": "Positions in Å of the reacting groups and the atoms that hold them, with the vacuum along +z. The slab is periodic in its plane, so two bonded atoms may be printed a cell apart. The minima and saddles are r²SCAN+rVV10's.", "the path's start": "As4 2.14 4.26 16.28; As5 6.41 4.30 16.30; In7 -0.01 5.53 15.56; In8 4.27 5.69 15.69; In16 2.15 2.97 13.98; As20 4.31 7.51 13.82; O73 3.92 7.32 17.40; H74 3.30 7.00 18.07; H75 3.54 8.15 17.07", "the saddle": "As4 1.98 4.15 16.39; As5 6.44 4.19 16.31; In7 -0.13 5.45 15.60; In8 4.60 5.89 15.74; In16 2.21 3.07 13.97; As20 4.30 7.52 13.76; O73 3.56 6.73 17.34; H74 2.64 5.61 16.77; H75 3.22 7.62 17.16", "the path's end": "As4 2.21 4.70 15.78; As5 6.48 4.21 16.35; In7 -0.25 5.63 15.55; In8 4.69 6.06 16.07; In16 2.14 2.88 13.85; As20 4.36 7.50 13.87; O73 4.43 7.22 17.69; H74 2.36 5.64 14.59; H75 3.87 7.98 17.51"}, "run_times": ["relaxations with the learned potential PET-MAD and D3(BJ) (72 atoms): 22 s on 8 vCPUs (AMD EPYC).", "search for the step's paths with the learned potential PET-MAD and D3(BJ) (75 atoms): 1,242 s on 16 vCPUs (Intel Xeon).", "r²SCAN+rVV10 relaxation in our DFT code, with the learned potential PET-MAD choosing the steps, 6 runs (72 to 75 atoms): 57 to 166 s each on 16 vCPUs (AMD EPYC, Intel Xeon).", "r²SCAN+rVV10 single point in our DFT code, with a search for lower electronic states, 9 runs (72 to 75 atoms): 119 to 330 s each on 16 vCPUs (AMD EPYC, AMD EPYC 9755, Intel Xeon, Intel Xeon 6975P-C, Intel Xeon Platinum 8488C).", "r²SCAN+rVV10 relaxation of a molecule in our DFT code, with the learned potential PET-MAD choosing the steps (3 atoms): 17 s on 8 vCPUs (AMD EPYC).", "r²SCAN+rVV10 single point of a molecule in our DFT code, with a search for lower electronic states (3 atoms): 13 s on 8 vCPUs (AMD EPYC).", "r²SCAN+rVV10 search for saddles and their ends in our DFT code, with the learned potential PET-MAD choosing the steps (75 atoms): 1,915 s on 16 vCPUs (Intel Xeon).", "search for the lowest product with the learned potential PET-MAD and D3(BJ) (75 atoms): 308 s on 16 vCPUs (Intel Xeon).", "rev-vdW-DF2 single point in our DFT code, with a search for lower electronic states, 2 runs (72 to 75 atoms): 120 to 238 s each on 16 vCPUs (AMD EPYC, Intel Xeon).", "RPBE single point in our DFT code, with a search for lower electronic states, 2 runs (72 to 75 atoms): 82 to 116 s each on 16 vCPUs (AMD EPYC, Intel Xeon).", "HSE06-D3(BJ) single point in our DFT code, with a search for lower electronic states, 2 runs (72 to 75 atoms): 26 to 27 s each on one H100.", "ωB97M-V single point in our DFT code, with a search for lower electronic states, 2 runs (72 to 75 atoms): 77 to 81 s each on one H100.", "rev-vdW-DF2 single point of a molecule in our DFT code, with a search for lower electronic states (3 atoms): 9 s on 8 vCPUs (AMD EPYC).", "RPBE single point of a molecule in our DFT code, with a search for lower electronic states (3 atoms): 5 s on 8 vCPUs (AMD EPYC).", "HSE06-D3(BJ) single point of a molecule in our DFT code, with a search for lower electronic states (3 atoms): 10 s on 8 vCPUs (AMD EPYC).", "ωB97M-V single point of a molecule in our DFT code, with a search for lower electronic states (3 atoms): 30 s on 8 vCPUs (AMD EPYC).", "rev-vdW-DF2 single points on 3 structures in our DFT code, with a search for lower electronic states (75 atoms): 486 s on 16 vCPUs (AMD EPYC 9755).", "RPBE single points on 3 structures in our DFT code, with a search for lower electronic states (75 atoms): 254 s on 16 vCPUs (AMD EPYC).", "HSE06-D3(BJ) single points on 3 structures in our DFT code, with a search for lower electronic states (75 atoms): 88 s on one H100.", "ωB97M-V single points on 3 structures in our DFT code, with a search for lower electronic states (75 atoms): 250 s on one H100.", "r²SCAN+rVV10 force constants by finite differences in our DFT code, 4 runs (72 to 75 atoms): 904 to 2,027 s each on 16 vCPUs (AMD EPYC, Intel Xeon).", "r²SCAN+rVV10 force constants by finite differences in our DFT code (3 atoms): 33 s on 8 vCPUs (AMD EPYC)."]}